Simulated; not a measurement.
{"material": "amorphous Al₁O₀.₃₃N₀.₇₈ on 3C-SiC", "family": "amorphous insulators on silicon, germanium and other cubic channels", "design": {"channel": "3C-SiC", "host": "Al", "guest": null, "share": 0.1, "nitrogen": 0.7}, "what": "band alignment of amorphous Al₁O₀.₃₃N₀.₇₈ and 3C-SiC(001), as the mean of 10 stacks", "method": "A stack is periodic, with two abrupt interfaces on 3C-SiC(001), and has no native oxide, interlayer or hydrogen. No fixed charge is added. Both of the channel's faces end in Si. The insulator has just enough extra anions to take the electrons of the faces' cut bonds. The insulator was melted and quenched between the faces by the learned potential PET-MAD, with every mass set to 25 u, under restraints that keep the channel whole, its back bonds free of anions, the anions apart and the film unpolarised. Then r²SCAN relaxed it for up to about eight steps at one k-point, with the channel's inner planes held, and lined up the two sides by the potentials at their atoms. The insulator's edges are medians over 6 cells of the glass alone, which PET-MAD quenched and r²SCAN relaxed. They are from PBE0 with 1/ε∞ of exact exchange, in one snapshot of PET-MAD's zero-point and 300 K vibrations. The channel's edges are HSE06's at r²SCAN's lattice, with the valence edge raised as spin–orbit coupling raises r²SCAN's. The code is our DFT code, but for the channel's lattice and spin–orbit shift and the glass's ε∞, which are VASP's. VASP is version 6.6.1, in our patched build r9 for the channel, and our patched build r10 for the permittivity. Stacks and cells of the glass are tested by their structures, with limits of our own, and those that fail are left out of the means. A stack fails if no chain of bonds leads through its insulator, if it holds a molecule of N₂, or if it partly crystallised. A cell of the glass fails for either of the last two reasons, and also counts as partly crystallised if neighbouring cations' bond-order vectors q₆ overlap by over 0.5 on average. One with a bond between two anions is also run in r²SCAN on 2×2×2 k-points, and fails unless it has a gap of at least 0.5 eV there. Any that fail several tests are counted under only one. The method's own check against measurements was made without these tests. PET-MAD gives forces in two ways, as the gradient of its energy and by a quicker direct prediction, which needn't agree with it. The glass alone was quenched with the gradient. The stacks, and the glasses in the method's own check against measurements, were quenched with the direct forces. On average, the middles of the stacks' films are 95% as dense as the glass. The optical permittivity is from r²SCAN in VASP.", "check_against_measurements": {"summary": "This method failed its check, against internal photoemission from one group on 12 channels and photoemission from seven groups on silicon. Between channels, a change in the insulator's conduction edge over the channel's valence edge was 0.68 eV off (root mean square), where 0.5 was allowed and predicting no change gives 0.70. A change of insulator was 0.69 eV off for electrons, against 0.64, and 0.87 for holes, against 0.92. Without silica, both were about twice as far off as predicting no change. Against internal photoemission, the conduction edges of insulators other than silica lay 0.5 eV too low on silicon, on average, and 0.5 eV too high on germanium. Barriers for holes were 0.7 eV too high on average, and Al₂O₃'s and HfO₂'s on silicon 0.9 to 2.3 eV too high. Nine of the alloy channels weren't compared, SiGe among them. The channel's gap, which the barrier for electrons subtracts, is unchecked, as are the density, the permittivity and the bonds.", "properties": {}}, "caveats": ["The potential feels no long-range field, and it sets where the ions near the interface end up, and so the interface's dipole. Melting eight pairs again in r²SCAN moved their mean barriers by up to 0.7 eV, and the standard errors leave that out.", "A stack has a gap if r²SCAN gives it over 0.3 eV at its one k-point. The others are averaged in, and the mean is unsound if they are the majority.", "By our own rule, a cell is partly crystallised if its cations' strongest Bragg peak is over half a perfect crystal's. Glassy ones have 0.15 to 0.4 of it, and some lie between.", "The hybrid's gaps of these glasses can miss those of real films by about 2 eV either way. Silica's is 9.9 eV against a measured 8.9 (Afanas'ev and Stesmans, 2000)."], "percent_of_stacks_with_a_gap": 100.0, "channel_gap_ev": 2.221, "values": {"electron_barrier_ev": 1.453, "hole_barrier_ev": 0.572, "insulator_gap_ev": 4.246, "density_g_cm3": 3.034, "optical_permittivity": 3.93}, "standard_errors_of_sampling": {"electron_barrier_ev": 0.176, "hole_barrier_ev": 0.166, "insulator_gap_ev": 0.084, "density_g_cm3": 0.021, "optical_permittivity": 0.024}, "standard_deviation_between_stacks_ev": 0.52, "with_the_glass_edges_from": {"r2scan": {"electron_barrier_ev": 1.136, "hole_barrier_ev": -0.547}, "hse06": {"electron_barrier_ev": 1.233, "hole_barrier_ev": 0.13}, "dielectric_dependent_pbe0_at_rest": {"electron_barrier_ev": 1.584, "hole_barrier_ev": 0.546}}, "tests_of_the_structures": {"stacks": {"calculated": 10, "passed": 10}, "cells_of_the_glass": {"calculated": 6, "passed": 6}}, "definitions": "The barrier for holes is the channel's valence edge less the insulator's, and that for electrons is the insulator's conduction edge less the channel's. By our own rule, the glass's valence edge passes over one filled level for every 20 anions, which in oxides usually puts it 0.2 to 0.7 eV under the highest, and with nitrogen can put it further. Its conduction edge passes over up to as many empty levels that are spread over fewer than ten atoms.", "run_times": ["r²SCAN and HSE06 on the channel's crystal in our DFT code (8 atoms): 9 s on 16 vCPUs (AMD EPYC).", "melt and quench of the insulator on the channel with PET-MAD, 10 runs (263 atoms): 1,132 to 1,681 s each on 16 vCPUs (AMD EPYC).", "r²SCAN relaxation of the stack in our DFT code, 10 runs (263 atoms): 69 to 194 s each on 16 vCPUs (AMD EPYC, Intel Xeon).", "melt, quench and vibrations of the glass with PET-MAD, on its energy's gradient, 6 runs (135 atoms): 4,483 to 4,625 s each on 4 vCPUs (AMD EPYC).", "r²SCAN relaxation of the glass in our DFT code, 6 runs (135 atoms): 66 to 176 s each on 16 vCPUs (AMD EPYC).", "levels of the glass in our DFT code, once with HSE06 and twice with dielectric-dependent PBE0, 6 runs (135 atoms): 134 to 224 s each on 16 vCPUs (AMD EPYC, Intel Xeon)."]}